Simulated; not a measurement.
{"formula": "MgPd5Bi", "space_group": "P4/mmm", "property": "optical response and colour of a metal", "method": {"name": "r²SCAN", "program": "dft", "known_error": "In our tests on 21 metals, its reflectance near 633 nm missed the measured one by 4 percentage points in the median, but by 19 to 28 in copper, TiN and AuAl₂, and in an earlier test by 38 in VN."}, "notes": ["The spectrum is that of independent particles, without local fields or spin–orbit coupling. The free electrons' damping isn't calculated, but taken as 0.1 eV. The transitions between bands are smeared by 0.1 eV, and their lifetimes, which would smooth peaks and dips, are left out.", "A reflectance is a flat surface's at normal incidence, and the colour is that of its mirror reflection in daylight. They and ε are means over polarisations. The film is free-standing and has that mean ε, and the sunlight is AM1.5G. The sphere is far smaller than the wavelength, and a value for a range is a mean over photon energy.", "The lowest plasmon is taken as the first energy at which ε₁ rises through zero with an ε₂ under 2, or under 5 if that zero is sharp. The strongest peak of energy loss can lie far higher. Over 8 eV ε₁ often grazes zero, so the plasmon can be many eV wide, and another zero could have counted. Its energy hasn't been tested against measurement."], "values": {"unscreened_plasma_energy_of_free_electrons_eV": 4.91, "least_unscreened_plasma_energy_over_polarisations_eV": 4.59, "polarisation_of_plasmon_and_onset": "along c", "lowest_plasmon_eV": 9.0, "interband_onset_eV": null, "reflectance_percent": {"450 nm": 59, "550 nm": 60, "633 nm": 63, "650 nm": 63}, "permittivity_at_633_nm": {"ε1": -7.9, "ε2": 23}, "interband_ε2": {"0.5 eV": 26, "0.75 eV": 29, "1 eV": 53, "1.25 eV": 34, "1.5 eV": 32, "2 eV": 22, "3 eV": 11, "5 eV": 4.9}, "plasmonic_quality_−ε1/ε2_at_633_nm": 0.34, "colour_CIELAB": {"L*": 83, "a*": 0, "b*": 2, "C*": 2}, "sunlight_absorbed_by_an_opaque_piece_percent": 36, "daylight_through_a_10_nm_film_percent": 21, "width_of_hyperbolic_range_eV": 0.0, "absorption_of_a_small_sphere_in_water_um2_per_um3": {"400 to 700 nm": 16, "700 to 1350 nm": 4.1}, "mean_interband_ε2_from_800_to_2500_nm": 36}, "structure": {"cell": {"a": 3.98, "c": 7.706}, "sites": [["Mg", "1a", 0, 0, 0], ["Pd", "1c", 0.5, 0.5, 0], ["Pd", "4i", 0, 0.5, 0.2517], ["Bi", "1d", 0.5, 0.5, 0.5]], "relaxed_in": "r²SCAN", "starting_structure": "a calculated one, made by putting other elements into a structure from the Materials Project or the Crystallography Open Database and relaxing it with the learned potential PET-OMat"}, "ground_state": {"method": "r²SCAN", "program": "dft", "energy_above_hull_meV_per_atom": 10, "magnetic_order": "none"}, "notes_on_the_results": {"notes": ["The free electrons' plasma energy is 4.91 eV (4.6 across c and 5.5 along c). The plasmon is given for light polarised along c, where the crystal conducts best. That polarisation's ε₁ first rises through zero at 0.79 eV, but with an ε₂ of 29 that is too damped to count as a plasmon. The lowest zero that is sharp, or has little loss, is the plasmon at 9.00 eV.", "Up to 8 eV, the mean ε₂ of the transitions between bands has a local peak of 53 at 1.0 eV. For light polarised along c, the ε₂ of the transitions between bands is already over 1 at 0.3 eV, the lowest energy that is looked at, so no onset is given. A clear window, in which it stays under 1 just above the plasmon, is looked for only where the plasmon lies under 5 eV.", "At 633 nm, depending on the polarisation, it reflects 61% across c and 66% along c, a contrast of 5 points.", "The absorption of a small sphere of it in water has no strong, clear peak between 0.5 and 5 eV, but rises to 97 μm² per μm³ by 5 eV. The sphere's plasmon needs ε₁ near −3.5 and a small ε₂.", "From 7.24 eV to 8 eV, the highest that is looked at, ε₁ is negative for one polarisation and positive for another. But to count as hyperbolic it has to be larger in size than ε₂ in both, and no such range is 0.05 eV wide. Within that stretch it comes nearest at 7.83 eV, where ε is 0.44 + 2.4i across c and −0.45 + 2.4i along c."]}, "run_times": {"this_property": ["r²SCAN single point with independent-particle optics (7 atoms, 486 k-points, 120 bands, k·p interpolation between the k-points): 88 s on 4 vCPUs (AMD EPYC)."]}}